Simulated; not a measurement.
{"formula": "EuRuTeO6", "space_group": "P-31c", "property": "Bader charges", "method": {"name": "r²SCAN, with Bader's analysis of the density", "program": "our DFT code", "known_error": "In our tests on over 100 crystals, our DFT code's and VASP's mean charges of an element differed by 0.01 e in the median, and by about 0.3 e at most, in perchlorates, where our DFT code's match a calculation with all the electrons."}, "notes": ["A Bader charge is not an oxidation state: in a salt it's usually smaller, and in an alloy it also counts how the atoms share the space.", "Our own script averages the atoms' charges, and gives any maximum of the density on a bond between two like atoms of a non-metal or metalloid to those atoms.", "Electrons between the atoms, as in an electride, count as an atom's unless the density has a maximum there.", "The values leave out spin–orbit coupling.", "The remaining notes are on the crystal's structure and ground state.", "r²SCAN can make the volume of a compound of divalent Eu 5% too small. It also binds trivalent Eu too weakly, by about 0.6 eV for each Eu atom beyond its usual error, in our test against measurement.", "The magnetic orders were compared without spin–orbit coupling, which is strong on Ru, and can change which is lowest.", "r²SCAN can give a metal moments that are too large, or that the real one lacks, and can choose the wrong order."], "caution": "The crystal's structure or ground state is in some doubt; see the notes after the results.", "values": {"mean_charges_e": {"Eu": 2.01, "Ru": 1.75, "Te": 3.29, "O": -1.18}, "mean_basin_volumes_Å3": {"Eu": 17.2, "Ru": 11.5, "Te": 9.0, "O": 14.0}}, "structure": {"cell": {"a": 5.242, "c": 10.199}, "sites": [["Eu", "2b", 0, 0, 0], ["Ru", "2c", "1/3", "2/3", 0.25], ["Te", "2d", "2/3", "1/3", 0.25], ["O", "12i", 0.0087, 0.3727, 0.6441]], "relaxed_in": "r²SCAN", "starting_structure": "a calculated one from the Open Quantum Materials Database"}, "ground_state": {"method": "r²SCAN", "program": "our DFT code", "energy_above_hull_meV_per_atom": 15, "magnetic_order": "ferrimagnetic"}, "notes_on_the_results": {"notes": ["The remaining notes are on the crystal's structure and ground state.", "Its Eu has a moment of about 6 μB, which marks it as trivalent, or nearly so. The real trivalent ion has no moment in its ground state, since its orbital moment, which is left out here, cancels its spin. r²SCAN also puts its one empty majority-spin 4f level at or just above the Fermi level, which closes any real gap or makes it far too narrow.", "A distortion to a lower symmetry strains the crystal by up to 0.7% and shifts atoms by up to 0.02 Å, which is averaged out in the structure that is given.", "r²SCAN puts europium's filled 4f states too high, which often closes a gap, and then makes its magnetic order unreliable. In that functional the crystal's electrons nearly fill whole bands, so the real one may well be a semiconductor."]}, "run_times": {"this_property": ["Our DFT code, r²SCAN single point with Bader charges (18 atoms, 360 k-points, spin-polarised): 3.2 min on 16 vCPUs (Intel Xeon)."]}}